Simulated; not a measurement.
{"formula": "Ba8As3P2", "space_group": "P2/m", "property": "magnetic ground state among collinear orders", "method": {"name": "r²SCAN+rVV10", "program": "dft", "known_error": "On insulators without a U in our tests, it told rightly whether a magnet has a net moment or is an antiferromagnet in 124 of 135, missed measured ordered moments by 0.4 μB on average, and gave an order to 9 of 22 that really have none. Its competing phases and elements may have used any of our builds. Put on one zero, their energies agreed within 0.13 meV per atom in nine of ten, but about one magnetic run in fifty ended in another state."}, "notes": ["The moments are spins alone, and a site's is that within a sphere whose radius is about 0.4 of its atom's shortest bond.", "A label such as Ba3 counts that element's sites, in the structure's order."], "caution": "Some of these results are doubtful; see the notes after them.", "values": {"magnetic_order": "antiferromagnetic", "kind_of_order_is_decided_in_this_method": true, "net_moment_μB_per_formula_unit": 0.0, "site_moments_μB": {"Ba3": [0.02, -0.02]}, "list_of_orders": [{"order": "the ground state's order (spins opposed in all of the Ba3–Ba3 pairs at 5.08 Å)", "energy_meV_per_magnetic_atom": -9.6}, {"order": "spins opposed in all of the Ba2–Ba2 pairs at 6.56 Å and none at 8.36 Å", "energy_meV_per_magnetic_atom": -2.2}, {"order": "spins opposed in all of the Ba2–Ba2 pairs at 6.56 Å and all at 8.36 Å", "energy_meV_per_magnetic_atom": -2.1}, {"order": "parallel spins", "energy_meV_per_magnetic_atom": 0}]}, "structure": {"cell": {"a": 8.806, "b": 5.074, "c": 12.409, "beta": 104.23}, "sites": [["Ba", "2m", 0.1237, 0, 0.396], ["Ba", "2m", 0.3618, 0, 0.152], ["Ba", "2n", 0.1038, 0.5, 0.857], ["Ba", "2n", 0.3609, 0.5, 0.6016], ["As", "1a", 0, 0, 0], ["As", "2n", 0.2711, 0.5, 0.3075], ["P", "2m", 0.2349, 0, 0.6903]], "relaxed_in": "r²SCAN+rVV10", "starting_structure": "a calculated one from the Alexandria database"}, "ground_state": {"method": "r²SCAN+rVV10", "program": "dft", "energy_above_hull_meV_per_atom": 94}, "notes_on_the_results": {"notes": ["By their coarse meshes of k-points, the list's energies can be several meV off.", "The crystal's relaxation moved far from the starting structure.", "The crystal's strongest bonds, judged by their lengths, formed layers before its relaxation, and now form a three-dimensional network.", "Spins are parallel out to 4.37 Å, and opposed in all of the Ba3–Ba3 pairs at 5.07 Å and in all at 6.70 Å. Each spin is spread over several atoms or lies between them. The spin density's absolute value adds up to 0.89 μB per formula unit, and the moments within atomic spheres, without their signs, to 0.04. The state that counts as parallel spins has a net moment of 1.00 μB per formula unit.", "This is the lowest state found from 24 collinear starts. The list's distances and energies, per magnetic atom, are from rougher runs with fewer k-points, on the structure relaxed from parallel spins. With the two compared states relaxed and with the full k-points, this state lies 6.0 meV per magnetic atom below parallel spins. Most of the moment lies outside the spheres of the atoms that count as magnetic, so these energies aren't couplings between those atoms' spins. The list leaves out the starts that lost their opposed spins, or that were compared only on other k-points, and some higher states. On the structure relaxed from parallel spins, this order lies 5.7 meV per magnetic atom below them with the full k-points, and 5.7 below them with a finer mesh. The atoms that count as magnetic here are 1/4 of the Ba."]}}